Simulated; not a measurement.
{"formula": "Ba4AuBiI2", "space_group": "P2/m", "property": "magnetic ground state among collinear orders", "method": {"name": "r²SCAN+rVV10", "program": "dft", "known_error": "On metals with no moment on V to Ni or in an f shell in our tests, it told rightly whether a magnet has a net moment or is an antiferromagnet in 4 of 7, gave moments to 7 of 18 that have no magnetic order, and made weak magnets' moments several times too large. Its competing phases and elements may have used any of our builds. Put on one zero, their energies agreed within 0.13 meV per atom in nine of ten, but about one magnetic run in fifty ended in another state."}, "notes": ["The moments are spins alone, and a site's is that within a sphere whose radius is about 0.4 of its atom's shortest bond.", "A label such as Ba1 counts that element's sites, in the structure's order.", "The values leave out spin–orbit coupling."], "caution": "Some of these results are doubtful; see the notes after them.", "structure": {"cell": {"a": 8.467, "b": 4.904, "c": 8.861, "beta": 108.61}, "sites": [["Ba", "2m", 0.2498, 0, 0.7756], ["Ba", "2n", 0.2279, 0.5, 0.2168], ["Au", "1a", 0, 0, 0], ["Bi", "1e", 0.5, 0.5, 0], ["I", "1f", 0, 0.5, 0.5], ["I", "1g", 0.5, 0, 0.5]], "relaxed_in": "r²SCAN+rVV10", "starting_structure": "a calculated one from the Alexandria database"}, "values": {"magnetic_order": "antiferromagnetic", "kind_of_order_is_decided_in_this_method": true, "net_moment_μB_per_formula_unit": 0.0, "site_moments_μB": {"Ba1": [0.06, -0.06], "Ba2": [0.11, -0.11], "Au": [0.14, -0.14], "Bi": [0.01, -0.01]}, "list_of_orders": [{"order": "the ground state's order (spins opposed in none of the Au–Au pairs at 4.90 Å, none at 8.47 Å and all at 8.87 Å)", "energy_meV_per_magnetic_atom": -8.0}, {"order": "spins opposed in none of the Au–Au pairs at 4.90 Å, all at 8.47 Å and none at 8.87 Å", "energy_meV_per_magnetic_atom": -1.2}, {"order": "spins opposed in all of the Au–Au pairs at 4.90 Å, all at 8.47 Å and none at 8.87 Å", "energy_meV_per_magnetic_atom": -0.8}, {"order": "parallel spins", "energy_meV_per_magnetic_atom": 0}]}, "ground_state": {"method": "r²SCAN+rVV10", "program": "dft", "energy_above_hull_meV_per_atom": 48}, "notes_on_the_results": {"notes": ["By their coarse meshes of k-points, the list's energies can be several meV off.", "Spins are parallel out to 8.47 Å, and opposed in all of the Au–Au pairs at 8.86 Å and in none at 9.78 Å. Each spin is spread over several atoms or lies between them. The spin density's absolute value adds up to 1.76 μB per formula unit, and the moments within atomic spheres, without their signs, to 0.48. The state that counts as parallel spins has a net moment of 1.74 μB per formula unit. DFT often gives a metal weak moments that the real one lacks, so this one's may not be real.", "This is the lowest state found from 22 collinear starts. The list's distances and energies, per Au, are from rougher runs with fewer k-points, on the structure relaxed from parallel spins. With the two compared states relaxed and with the full k-points, this state lies 8.5 meV per Au below parallel spins. Most of the moment lies outside the spheres of the atoms that count as magnetic, so these energies aren't couplings between those atoms' spins. The list leaves out the starts that lost their opposed spins, or that were compared only on other k-points, and some higher states. On the structure relaxed from parallel spins, this order lies 8.4 meV per Au below them with the full k-points, and 7.9 below them with a finer mesh.", "Spin–orbit coupling takes the ground state's density of states at the Fermi level from 0.37 to 0.30 per eV per atom. The coupling's change in the states at the Fermi level is only rough, above all near a band's edge, since its tetrahedra aren't corrected for the bands' curvature. The states vary steeply with energy near the Fermi level, so their average can be far from the density at that level itself.", "Another opposed order of its spins, which wasn't relaxed, may lie as low, and would have somewhat different moments and bands."]}}